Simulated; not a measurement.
{"series": "recombinative desorption, as the cover of the other sites changes (reaction: Cl* + H* → HCl(g); crystal: Si; face: (001)-2×1 with rebonded SB steps; at two neighbouring rebonded atoms at a step's foot (Si–Cl and Ge–H))", "what_changes": "the cover of the other sites", "about": "These values are gathered from the members' own records, and the series may have further members that aren't given here. A pair of members is compared in the methods that have both. The methods disagree on it if two put it in opposite orders, each by more than any stated margin, and it's otherwise too close to tell if one is within that margin. Signs are counted likewise. A percentage is null where the mean size is within the margin. Agreement between methods doesn't show that they're right.", "quantities": [{"quantity": "the largest rise on the whole way from the reactants to the products, any desorption included, in eV", "methods_and_checks": [{"for": ["Cl"], "about": "Plane-wave PAW DFT on slabs in the DFT code, with no zero-point terms. A learned potential proposed the structures, r²SCAN+rVV10 converged them, and any other method is a single point on those. This sort of step missed our check against measurements. Against 6 measured barriers to the desorption of H₂ from Si, Ge and diamond, and of HCl and HBr from Ge, with zero-point terms added and the lowest of our mechanisms for each, r²SCAN+rVV10 was off by 0.33 eV on average (15% of their mean size), and too high in 4. On the same structures the error was 0.34 eV (15%) in HSE06-D3(BJ), 0.43 eV (19%) in rev-vdW-DF2, 0.49 eV (21%) in RPBE. Of 8 differences over 0.3 eV between those cases, r²SCAN+rVV10 had the right sign in 8, and was off by 0.63 eV (39%) on average. Most of the references rest on desorption peaks with an assumed prefactor, and are uncertain by about 15%. The largest misses, on diamond, are each for one mechanism. RPBE has no dispersion term, so can put a state that dispersion binds, as it does a large adsorbed molecule, far too high. The methods' agreement is therefore also counted without it. A value “on a cluster” is a hybrid's on the slab, corrected to the named method on a cluster that is cut from it, and so isn't independent of that hybrid's."}, {"for": ["H", "none"], "about": "Plane-wave PAW DFT on slabs in the DFT code, with no zero-point terms. A learned potential proposed the structures, r²SCAN+rVV10 converged them, and any other method is a single point on those. This sort of step missed our check against measurements. Against 6 measured barriers to the desorption of H₂ from Si, Ge and diamond, and of HCl and HBr from Ge, with zero-point terms added and the lowest of our mechanisms for each, r²SCAN+rVV10 was off by 0.33 eV on average (15% of their mean size), and too high in 4. On the same structures the error was 0.34 eV (15%) in HSE06-D3(BJ), 0.43 eV (19%) in rev-vdW-DF2, 0.49 eV (21%) in RPBE. Of 8 differences over 0.3 eV between those cases, r²SCAN+rVV10 had the right sign in 8, and was off by 0.63 eV (39%) on average. Most of the references rest on desorption peaks with an assumed prefactor, and are uncertain by about 15%. The largest misses, on diamond, are each for one mechanism. RPBE has no dispersion term, so can put a state that dispersion binds, as it does a large adsorbed molecule, far too high. The methods' agreement is therefore also counted without it."}], "members": [{"member": "Cl", "note": "Its own record lists a doubt.", "r²SCAN+rVV10": 2.82, "HSE06-D3(BJ)": 2.82, "rev-vdW-DF2": 2.69, "RPBE": 2.31}, {"member": "H", "note": "No path was found."}, {"member": "none", "note": "No saddle was found. Its own record lists a doubt.", "r²SCAN+rVV10": 2.62, "HSE06-D3(BJ)": 2.57, "rev-vdW-DF2": 2.27, "RPBE": 1.94}], "agreement": {"margin": 0.03, "all methods but RPBE": {"on_each_member's_sign": {"agree": 2, "disagree": 0}, "on_each_pair's_order": {"agree": 1, "disagree": 0}}, "all methods": {"on_each_member's_sign": {"agree": 2, "disagree": 0}, "on_each_pair's_order": {"agree": 1, "disagree": 0}}, "HSE06-D3(BJ) against r²SCAN+rVV10": {"on_each_member's_sign": {"agree": 2, "disagree": 0}, "on_each_pair's_order": {"agree": 1, "disagree": 0}, "mean_difference": -0.025, "mean_absolute_difference_as_percent_of_the_mean_size": 0.9, "mean_absolute_difference_in_changes_between_members_as_percent_of_their_mean_size": 25.0}, "rev-vdW-DF2 against r²SCAN+rVV10": {"on_each_member's_sign": {"agree": 2, "disagree": 0}, "on_each_pair's_order": {"agree": 1, "disagree": 0}, "mean_difference": -0.24, "mean_absolute_difference_as_percent_of_the_mean_size": 8.8, "mean_absolute_difference_in_changes_between_members_as_percent_of_their_mean_size": 110.0}, "RPBE against r²SCAN+rVV10": {"on_each_member's_sign": {"agree": 2, "disagree": 0}, "on_each_pair's_order": {"agree": 1, "disagree": 0}, "mean_difference": -0.595, "mean_absolute_difference_as_percent_of_the_mean_size": 21.9, "mean_absolute_difference_in_changes_between_members_as_percent_of_their_mean_size": 85.0}}}, {"quantity": "the reaction energy, in eV", "methods_and_checks": [{"for": ["Cl"], "about": "Plane-wave PAW DFT on slabs in the DFT code, with no zero-point terms. A learned potential proposed the structures, r²SCAN+rVV10 converged them, and any other method is a single point on those. This sort of step missed our check against measurements. Against 6 measured barriers to the desorption of H₂ from Si, Ge and diamond, and of HCl and HBr from Ge, with zero-point terms added and the lowest of our mechanisms for each, r²SCAN+rVV10 was off by 0.33 eV on average (15% of their mean size), and too high in 4. On the same structures the error was 0.34 eV (15%) in HSE06-D3(BJ), 0.43 eV (19%) in rev-vdW-DF2, 0.49 eV (21%) in RPBE. Of 8 differences over 0.3 eV between those cases, r²SCAN+rVV10 had the right sign in 8, and was off by 0.63 eV (39%) on average. Most of the references rest on desorption peaks with an assumed prefactor, and are uncertain by about 15%. The largest misses, on diamond, are each for one mechanism. RPBE has no dispersion term, so can put a state that dispersion binds, as it does a large adsorbed molecule, far too high. The methods' agreement is therefore also counted without it. A value “on a cluster” is a hybrid's on the slab, corrected to the named method on a cluster that is cut from it, and so isn't independent of that hybrid's."}, {"for": ["H", "none"], "about": "Plane-wave PAW DFT on slabs in the DFT code, with no zero-point terms. A learned potential proposed the structures, r²SCAN+rVV10 converged them, and any other method is a single point on those. This sort of step missed our check against measurements. Against 6 measured barriers to the desorption of H₂ from Si, Ge and diamond, and of HCl and HBr from Ge, with zero-point terms added and the lowest of our mechanisms for each, r²SCAN+rVV10 was off by 0.33 eV on average (15% of their mean size), and too high in 4. On the same structures the error was 0.34 eV (15%) in HSE06-D3(BJ), 0.43 eV (19%) in rev-vdW-DF2, 0.49 eV (21%) in RPBE. Of 8 differences over 0.3 eV between those cases, r²SCAN+rVV10 had the right sign in 8, and was off by 0.63 eV (39%) on average. Most of the references rest on desorption peaks with an assumed prefactor, and are uncertain by about 15%. The largest misses, on diamond, are each for one mechanism. RPBE has no dispersion term, so can put a state that dispersion binds, as it does a large adsorbed molecule, far too high. The methods' agreement is therefore also counted without it."}], "members": [{"member": "Cl", "note": "Its own record lists a doubt.", "r²SCAN+rVV10": 2.82, "HSE06-D3(BJ)": 2.82, "rev-vdW-DF2": 2.69, "RPBE": 2.31}, {"member": "H", "r²SCAN+rVV10": 2.86, "HSE06-D3(BJ)": 2.86, "rev-vdW-DF2": 2.73, "RPBE": 2.39}, {"member": "none", "note": "Its own record lists a doubt.", "r²SCAN+rVV10": 2.62, "HSE06-D3(BJ)": 2.57, "rev-vdW-DF2": 2.27, "RPBE": 1.94}], "agreement": {"margin": 0.03, "all methods but RPBE": {"on_each_member's_sign": {"agree": 3, "disagree": 0}, "on_each_pair's_order": {"agree": 3, "disagree": 0}}, "all methods": {"on_each_member's_sign": {"agree": 3, "disagree": 0}, "on_each_pair's_order": {"agree": 3, "disagree": 0}}, "HSE06-D3(BJ) against r²SCAN+rVV10": {"on_each_member's_sign": {"agree": 3, "disagree": 0}, "on_each_pair's_order": {"agree": 3, "disagree": 0}, "mean_difference": -0.0167, "mean_absolute_difference_as_percent_of_the_mean_size": 0.6, "mean_absolute_difference_in_changes_between_members_as_percent_of_their_mean_size": 20.8}, "rev-vdW-DF2 against r²SCAN+rVV10": {"on_each_member's_sign": {"agree": 3, "disagree": 0}, "on_each_pair's_order": {"agree": 3, "disagree": 0}, "mean_difference": -0.203, "mean_absolute_difference_as_percent_of_the_mean_size": 7.3, "mean_absolute_difference_in_changes_between_members_as_percent_of_their_mean_size": 91.7}, "RPBE against r²SCAN+rVV10": {"on_each_member's_sign": {"agree": 3, "disagree": 0}, "on_each_pair's_order": {"agree": 3, "disagree": 0}, "mean_difference": -0.553, "mean_absolute_difference_as_percent_of_the_mean_size": 20.0, "mean_absolute_difference_in_changes_between_members_as_percent_of_their_mean_size": 87.5}}}]}